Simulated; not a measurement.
{"formula": "MgMoPoO6", "space_group": "P2_12_12", "property": "relaxed structure and formation energy", "method": {"name": "r²SCAN+rVV10", "program": "our DFT code", "known_error": "On layered crystals in our tests, it missed measured formation enthalpies by 0.08 eV per atom and volumes by 1.9% on average."}, "notes": ["A learned potential took the relaxation's first steps, and DFT finished it. No distortion of lower symmetry was looked for, except any that an order of spins or orbitals brings, so the crystal may be unstable against one.", "The values with spin–orbit coupling rest on a further run, with no atom moved. All the others leave it out. In our tests on six compounds, our DFT code and VASP differed by 0.01 eV per atom on average in the coupling's effect on the formation energy.", "The hull is built from a list of measured and predicted phases of these elements, in the same method. Most of those were relaxed by a learned potential and then loosely by DFT, which in a few left the potential's cell as it was.", "In our tests the cohesive energies of 22 transition metals missed by 0.4 eV per atom on average, and a compound carries its elements' errors in proportion.", "Without spin–orbit coupling, which lowers free atoms of Tl, Pb, Bi and Po, the cohesive energy is too high.", "The density takes Po's mass number as 209.", "A label such as O1 counts that element's sites, in the structure's order.", "Our list of phases has no other structure of this formula, so none was compared.", "Nearly all the compounds of Po from which the hull is built are copies of like elements' compounds, so a missing competing phase is likelier than usual.", "Polonium has no stable isotope, so this crystal is radioactive.", "In a wide-gap oxide of Ti, V, Nb, Ta, Mo or W, the gap in r²SCAN+rVV10 is typically 0 to 15% below the measured edge of absorption, by our tests."], "structure": {"cell": {"a": 5.075, "b": 5.342, "c": 8.668}, "sites": [["Mg", "2a", 0, 0, 0.0293], ["Mo", "2b", 0, 0.5, 0.6907], ["Po", "2b", 0, 0.5, 0.2623], ["O", "4c", 0.1459, 0.2865, 0.568], ["O", "4c", 0.2333, 0.6791, 0.1103], ["O", "4c", 0.2358, 0.1664, 0.2082]], "relaxed_in": "r²SCAN+rVV10", "before_relaxation": {"source": "a guess, made by putting other elements into another crystal's structure, with its cell estimated from like compounds, by learned potentials and a fit to DFT's volumes", "space_group": "P2_12_12", "cell": {"a": 5.067, "b": 5.396, "c": 8.79}, "sites": [["Mg", "2a", 0, 0, 0.0302], ["Mo", "2b", 0, 0.5, 0.6914], ["Po", "2b", 0, 0.5, 0.2612], ["O", "4c", 0.1432, 0.2863, 0.5708], ["O", "4c", 0.2319, 0.6775, 0.1081], ["O", "4c", 0.2339, 0.1623, 0.2075]]}}, "values": {"formation_energy_eV_per_atom": -2.037, "energy_above_hull_meV_per_atom": 36, "cohesive_energy_eV_per_atom": 5.08, "band_gap_eV": 3.22, "gap_is_direct": false, "least_direct_gap_eV": 3.38, "density_g_per_cm3": 6.01, "volume_Å3_per_atom": 13.06, "magnetic_order": "none", "formation_energy_with_spin_orbit_eV_per_atom": -1.971, "band_gap_with_spin_orbit_eV": 3.12, "least_direct_gap_with_spin_orbit_eV": 3.24, "dimensions_of_bonding": 2, "is_polar": false, "nearest_neighbours_Å": {"Mo–O": 1.73, "Po–O": 2.01, "Mg–O": 2.05}, "neighbours": {"Mg": "6 O (2 at 2.05, 2 at 2.15 and 2 at 2.20 Å) [MgO₆ octahedron, angles 75 to 108°]", "Mo": "4 O (2 at 1.73 and 2 at 1.83 Å) [MoO₄ tetrahedron, angles 104 to 123°]", "Po": "6 O (2 at 2.01, 2 at 2.20 and 2 at 2.78 Å) [2 more O at 2.98 Å]", "O1": "1 Mo at 1.73 Å and 1 Po at 2.78 Å (Mo–O–Po 108°)", "O2": "1 Po at 2.01 Å and 2 Mg at 2.05 and 2.20 Å", "O3": "1 Mo at 1.83 Å, 1 Mg at 2.15 Å and 1 Po at 2.20 Å"}, "shortest_distances_of_other_pairs_Å": {"Mg–Po": 3.35, "Mg–Mo": 3.51, "Mo–Po": 3.71, "Mg–Mg": 3.72}, "lowest_mixture_of_other_formulas": [{"formula": "MgMoO4", "space_group": "P2/c", "share_of_atoms": 0.667, "formation_energy_eV_per_atom": -2.53, "structure_is_by_analogy": true}, {"formula": "PoO2", "space_group": "Pbca", "share_of_atoms": 0.333, "formation_energy_eV_per_atom": -1.159, "structure_is_by_analogy": true}], "energy_above_that_mixture_meV_per_atom": 36}, "notes_on_the_results": {"notes": ["Through its 6 O, Mg shares edges with 2 Po, and corners with 4 Mg (Mg–O–Mg 122°), 2 Mo and 2 Po. Through its 4 O, Mo shares corners with 2 Mg and 4 Po. Through its 6 O, Po shares edges with 2 Mg, and corners with 2 Mg and 4 Mo.", "The strongest bonds, judged by their lengths, form layers, and the shortest contact between those is O–O at 2.82 Å.", "The formation energy is relative to hcp Mg, bcc Mo, simple cubic Po and O₂ molecules.", "The MgMoO₄ in the mixture lies 18 meV per atom below a measured form, which is in space group C2/m (COD 2300504).", "The PoO₂ in the mixture lies 55 meV per atom below a measured form, which is in space group Fm-3m (COD 1534201).", "The relaxed crystal is itself among the listed phases, one built by analogy with a form of MgMoTeO₆.", "No moments survive from a start with parallel spins.", "The band gap is indirect, from a point near k = (0.01, 0.19, 0.5) to a point near k = (0.49, 0, 0.5). The least direct gap lies at a point near k = (0.42, 0.03, 0.5). Here k is in the reciprocal axes of the conventional cell."]}, "run_times": {"relaxation_and_ground_state": ["The learned potential PET-MAD, first guess at the structure, which DFT may not use (18 atoms): 7 s on 4 vCPUs (AMD EPYC).", "Our DFT code, r²SCAN+rVV10 single point, 2 runs (18 atoms, 36 k-points): 36 s and 1.9 min (spin-polarised) on 4 vCPUs (Intel Xeon).", "Our DFT code, r²SCAN+rVV10 relaxation, 2 runs (18 atoms): 30 s (150 k-points, 2 steps) and 84 s (36 k-points, 15 steps) on 16 vCPUs (Intel Xeon).", "Our DFT code, r²SCAN+rVV10 single point with band energies, 2 runs (18 atoms, 36 k-points): 8 s (bands at 37 k-points) and 33 s (bands at 72 k-points) on 16 vCPUs.", "Our DFT code, r²SCAN+rVV10 single point with band energies (18 atoms, 36 k-points, bands at 17 k-points): 56 s on 4 vCPUs (Intel Xeon).", "Our DFT code, r²SCAN+rVV10+SOC single point with band energies (18 atoms, 36 k-points, bands at 16 k-points): 44 s on 16 vCPUs (AMD EPYC).", "Together these used 67 vCPU-minutes."]}}